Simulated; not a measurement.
{"formula": "In2GaSn", "space_group": "P4/mmm", "property": "orbital make-up of the electronic states", "method": {"name": "r²SCAN, with Löwdin's projections of the states", "program": "our DFT code", "known_error": "In our tests on 61 crystals, our DFT code and VASP agreed within 0.05 eV on a centre and 1 point on a share nine times in ten, but another choice of orbitals often changes a share by 10 to 60% of itself, and typically moves a centre by 0.1 eV, or by 0.3 for an early metal's d and 0.7 for a metal's p."}, "notes": ["Our DFT code projects the states on free atoms' orbitals, made orthogonal by Löwdin's method, and our own script averages over energy, so counts and shares are approximate.", "A shell's centre is the mean energy of the middle 80% of its filled states, over all its element's atoms, and its marks are the means around their 10% and 90% points. Its count includes its share of the bonds, so a formally empty shell has one too.", "Energies are from the Fermi level, and states are counted down to −17 eV. A shell may have gaps between its marks, so its centre is a mean and needn't be a level. Weight in a distant band can pull a mark far out, and the centre too.", "Densities of states are of both spins, and are converged to about 5%, except beside narrow peaks and in dips. Those at the Fermi level are averaged over about 0.1 eV, so beside a steep edge they take in its tail.", "The rest of the states lies in shells that aren't named, such as most elements' outer s, or in no orbital, as between the atoms.", "These states are calculated without spin–orbit coupling, which would split In 5p and Sn 5p.", "The remaining notes are on the crystal's structure and ground state.", "r²SCAN puts grey tin, the reference for Sn, about 0.1 eV per atom too far below white tin, the metal (against the real difference in Mehl et al., arXiv:2010.07168). So a metal's formation energy can be about 0.1 eV too high for each Sn atom, as our fit to measured intermetallics also finds, with a wide scatter. That changes its energy above the hull only where elemental Sn is a competing phase."], "caution": "The crystal's structure or ground state is in some doubt; see the notes after the results.", "values": {"filled_shells": {"In 5s": {"electrons_per_atom": 1.3, "centre_eV": -4.67, "lower_mark_eV": -8.8, "upper_mark_eV": -1.0}, "In 5p": {"electrons_per_atom": 1.7, "centre_eV": -3.95, "lower_mark_eV": -8.8, "upper_mark_eV": -0.7}, "Ga 4s": {"electrons_per_atom": 1.5, "centre_eV": -5.0, "lower_mark_eV": -8.9, "upper_mark_eV": -1.3}, "Ga 4p": {"electrons_per_atom": 1.7, "centre_eV": -3.71, "lower_mark_eV": -8.7, "upper_mark_eV": -0.6}, "Sn 5s": {"electrons_per_atom": 1.5, "centre_eV": -6.49, "lower_mark_eV": -9.7, "upper_mark_eV": -1.9}, "Sn 5p": {"electrons_per_atom": 2.2, "centre_eV": -3.25, "lower_mark_eV": -7.6, "upper_mark_eV": -0.6}}, "states_at_the_fermi_level_per_eV_per_atom": 0.45, "mean_states_per_eV_per_atom_in_ranges_from_the_fermi_level": {"−1.5 to 0 eV": 0.44, "−0.3 to 0 eV": 0.4, "0 to 0.3 eV": 0.49, "0 to 1.5 eV": 0.47}, "shares_at_the_fermi_level_percent": {"In 5p": 30, "Sn 5p": 24, "Ga 4p": 17, "In 5s": 16, "Ga 4s": 6, "Sn 5s": 4, "the rest": 3}, "states_at_the_fermi_level_per_eV_per_atom_of_its_element": {"In 5s": 0.14, "In 5p": 0.27, "Ga 4s": 0.11, "Ga 4p": 0.31, "Sn 5s": 0.079, "Sn 5p": 0.43}}, "structure": {"cell": {"a": 4.364, "c": 5.183}, "sites": [["In", "2e", 0, 0.5, 0.5], ["Ga", "1a", 0, 0, 0], ["Sn", "1c", 0.5, 0.5, 0]], "relaxed_in": "r²SCAN", "starting_structure": "a calculated one from the Alexandria database"}, "ground_state": {"method": "r²SCAN", "program": "our DFT code", "energy_above_hull_meV_per_atom": 120, "magnetic_order": "none"}, "notes_on_the_results": {"notes": ["Within 1.5 eV of the Fermi level the density of states, per eV and atom and averaged over about 0.1 eV, is highest (0.50) at −1.20 eV. Within 1.5 eV of the Fermi level it is lowest (0.40) at −0.20 eV.", "The remaining notes are on the crystal's structure and ground state.", "The crystal's relaxation moved far from the starting structure."]}, "run_times": {"this_property": ["Our DFT code, r²SCAN single point with density of states (4 atoms, 448 k-points, 2,925-point k-mesh for the density of states): 20 s on 4 vCPUs (AMD EPYC)."]}}